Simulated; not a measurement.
{"formula": "EuAgIn", "space_group": "Imm2", "property": "orbital make-up of the electronic states", "method": {"name": "r²SCAN, with Löwdin's projections of the states", "program": "our DFT code", "known_error": "In our tests on 61 crystals, our DFT code and VASP agreed within 0.05 eV on a centre and 1 point on a share nine times in ten, but another choice of orbitals often changes a share by 10 to 60% of itself, and typically moves a centre by 0.1 eV, or by 0.3 for an early metal's d and 0.7 for a metal's p."}, "notes": ["Our DFT code projects the states on free atoms' orbitals, made orthogonal by Löwdin's method, and our own script averages over energy, so counts and shares are approximate.", "A shell's centre is the mean energy of the middle 80% of its filled states, over all its element's atoms, and its marks are the means around their 10% and 90% points. Its count includes its share of the bonds, so a formally empty shell has one too.", "Energies are from the Fermi level, and states are counted down to −12 eV, or −17 for Eu 5d, In 5s and In 5p. A shell may have gaps between its marks, so its centre is a mean and needn't be a level. Weight in a distant band can pull a mark far out, and the centre too.", "Densities of states are of both spins, and are converged to about 5%, except beside narrow peaks and in dips. Those at the Fermi level are averaged over about 0.1 eV, so beside a steep edge they take in its tail.", "The rest of the states lies in shells that aren't named, such as most elements' outer s, or in no orbital, as between the atoms. Most metals' empty p shells aren't projected on, so their neighbours' counts and shares take in part of that weight.", "The d shell of Eu is wide enough to take in part of the neighbours' states, so its weight in the filled states and at the Fermi level can be too high.", "These states are calculated without spin–orbit coupling, which would split Eu 4f and In 5p.", "The remaining notes are on the crystal's structure and ground state.", "r²SCAN puts Eu's filled 4f levels too high, which narrows the gap of a compound of divalent Eu or closes it, and its volume can be 5% too small.", "r²SCAN can choose the wrong magnetic order in a metal."], "structure": {"cell": {"a": 4.909, "b": 7.75, "c": 8.244}, "sites": [["Eu", "2a", 0, 0, 0], ["Eu", "2b", 0, 0.5, 0.0955], ["Ag", "4d", 0, 0.2006, 0.3822], ["In", "4d", 0, 0.3072, 0.7116]], "relaxed_in": "r²SCAN", "starting_structure": "a calculated one from the Open Quantum Materials Database"}, "values": {"filled_shells": {"Eu 5d": {"electrons_per_atom": 1.6, "centre_eV": -2.36, "lower_mark_eV": -6.1, "upper_mark_eV": -0.3}, "Eu 4f": {"electrons_per_atom": 6.9, "centre_eV": -0.34, "lower_mark_eV": -0.5, "upper_mark_eV": -0.2}, "Ag 4d": {"electrons_per_atom": 9.8, "centre_eV": -4.91, "lower_mark_eV": -5.3, "upper_mark_eV": -4.3}, "In 5s": {"electrons_per_atom": 1.2, "centre_eV": -5.6, "lower_mark_eV": -7.2, "upper_mark_eV": -2.2}, "In 5p": {"electrons_per_atom": 2.4, "centre_eV": -1.82, "lower_mark_eV": -5.0, "upper_mark_eV": -0.3}}, "states_at_the_fermi_level_per_eV_per_atom": 0.72, "mean_states_per_eV_per_atom_in_ranges_from_the_fermi_level": {"−1.5 to 0 eV": 2.04, "−0.3 to 0 eV": 2.58, "0 to 0.3 eV": 0.51, "0 to 1.5 eV": 0.51}, "shares_at_the_fermi_level_percent": {"Eu 4f": 36, "In 5p": 33, "Eu 5d": 23, "Ag 4d": 2, "In 5s": 2, "the rest": 5}, "states_at_the_fermi_level_per_eV_per_atom_of_its_element": {"Eu 5d": 0.49, "Eu 4f": 0.77, "Ag 4d": 0.044, "In 5s": 0.034, "In 5p": 0.71}}, "ground_state": {"method": "r²SCAN", "program": "our DFT code", "energy_above_hull_meV_per_atom": 0, "magnetic_order": "antiferromagnetic"}, "notes_on_the_results": {"notes": ["Within 1.5 eV of the Fermi level the density of states, per eV and atom and averaged over about 0.1 eV, is highest (9.59) at −0.35 eV. It stays above half of that from −0.42 to −0.23 eV. Within 1.5 eV of the Fermi level it is lowest (0.34) at the lower end of that range."]}, "run_times": {"this_property": ["Our DFT code, r²SCAN single point with density of states (12 atoms, 175 k-points, 1,008-point k-mesh for the density of states, spin-polarised): 3.6 min on 16 vCPUs (Intel Xeon)."]}}